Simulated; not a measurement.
{"material": "amorphous Al₇₂Ti₁₅Te₁₃ oxide", "nominal_atomic_percent": {"Al": 27.27, "O": 62.12, "Te": 4.92, "Ti": 5.68}, "how_its_cells_were_made": "The learned potential PET-MAD-S 1.6 cooled 6 melts of about 102 atoms (starting temperature 2800 to 3200 K) at 62 to 71 K/ps, with its pressure corrected to DFT's, to 45% of their starting temperature, and then to 300 K in a few ps. VASP, in r²SCAN+rVV10 without spin, then relaxed each glass's atoms and volume at 0 K. Springs kept the hot anions from pairing. So fast a quench leaves more disorder than a real glass has, and the composition may really crystallise or unmix.", "cell": "Number 6 of 6. One cell's values scatter about the glass's.", "atoms_in_the_cell": {"Al": 28, "O": 64, "Te": 5, "Ti": 6}, "structure": {"method": "A learned potential's quench, last relaxed in r²SCAN+rVV10 by our DFT code.", "cubic_cell_side_angstrom": 10.71, "positions_angstrom": {"Al": [[7.1, 2.53, 10.68], [9.76, 2.87, 5.94], [2.93, 1.02, 9.41], [2.47, 8.83, 9.58], [0.21, 10.1, 8.76], [4.69, 8.96, 3.78], [8.7, 10.69, 7.08], [0.9, 6.48, 2.37], [0.49, 1.1, 3.3], [6.64, 6.03, 0.02], [8.44, 10.44, 10.39], [6.02, 0.57, 8.54], [6.83, 7.01, 2.71], [8.82, 0.74, 4.52], [8.83, 9.51, 2.22], [4.14, 2.08, 1.19], [9.87, 5.53, 10.57], [3.32, 9.88, 1.28], [1.96, 2.46, 7.15], [4.47, 6.25, 8.84], [4.44, 4.63, 6.37], [6.42, 10.43, 5.32], [7.43, 5.37, 5.81], [7.97, 8.02, 4.91], [0.31, 8.38, 0.44], [1.31, 10.47, 6.13], [3.37, 5.21, 0.49], [6.41, 0.99, 2.3]], "O": [[7.4, 2.67, 1.85], [0.41, 3.26, 6.93], [1.62, 6.64, 4.14], [9.62, 0.09, 3.06], [0.95, 10.37, 4.39], [2.68, 5.43, 9.53], [6.24, 8.83, 4.67], [7.3, 6.16, 4.23], [8.99, 4.44, 5.47], [0.21, 6.61, 0.73], [6.19, 4.16, 6.25], [5.04, 7.26, 2.94], [4.58, 10.66, 4.83], [0.25, 0.42, 10.22], [1.96, 8.97, 0.58], [4.94, 4.47, 8.42], [4.41, 1.01, 8.57], [8.41, 6.38, 10.17], [9.04, 10.12, 8.74], [9.41, 4.2, 0.95], [7.49, 10.44, 1.42], [2.94, 3.85, 6.84], [4.25, 9.18, 10.56], [8.18, 8.18, 3.09], [9.46, 9.21, 0.6], [7.15, 5.47, 1.76], [10.34, 5.46, 3.17], [5.14, 10.02, 2.15], [4.82, 1.84, 2.85], [3.57, 7.84, 4.86], [6.92, 4.24, 10.14], [10.71, 4.87, 9.2], [4.82, 6.02, 10.66], [6.64, 7.72, 0.94], [4.34, 6.3, 6.94], [10.18, 2.07, 4.4], [8.68, 1.56, 10.59], [1.73, 8.79, 6.13], [0.59, 8.45, 9.35], [6.29, 6.92, 8.99], [6.74, 10.14, 9.75], [2.3, 1.58, 3.39], [6.74, 10.67, 7.05], [0.52, 8.26, 2.61], [3.01, 9.31, 2.96], [6.88, 2.13, 8.82], [3.1, 0.81, 0.53], [8.49, 9.81, 5.47], [7.35, 7.14, 6.43], [0.33, 1.95, 1.74], [2.4, 1.12, 6.14], [4.09, 4.92, 4.57], [2.6, 5.98, 1.94], [10.64, 0.03, 7.1], [3.5, 3.58, 0.88], [7.09, 0.82, 4.02], [8.64, 1.57, 6.25], [1.97, 2.43, 8.91], [7.99, 5.18, 7.75], [2.1, 10.32, 8.68], [1.54, 6.2, 7.14], [9.74, 7.28, 5.29], [5.74, 1.55, 0.58], [3.38, 7.77, 8.53]], "Te": [[8.35, 4.18, 2.53], [3.78, 1.7, 4.52], [10.65, 5.69, 5.07], [8.04, 7.05, 8.27], [10.58, 2.17, 10.68]], "Ti": [[3.6, 6.3, 3.64], [6.58, 3.88, 8.28], [5.92, 9.32, 0.54], [2.85, 7.41, 6.76], [1.53, 4.75, 8.31], [1.65, 8.69, 4.02]]}}, "density": {"method": "The volume that VASP's r²SCAN+rVV10 gave after the learned potential's quench.", "known_error": "It was 4% from the measured density (root mean square) in 45 oxide glasses and dense films.", "g_per_cm3": 3.66}, "thermal_conductivity": {"method": "Calculated by the harmonic theory of Allen and Feldman, in r²SCAN+rVV10 without spin, by our plane-wave PAW DFT code. That relaxed the cell's atoms again at its volume, to 0.003 eV/Å, and found its force constants by perturbation theory, at 500 eV and Γ. They were interpolated to 4×4×4 wavevectors, with the long-ranged forces of the Born charges. A mode's diffusivity sums its couplings to the others by the heat flux, and we gave that sum's delta function a Gaussian's standard deviation of 1.4 meV, which is four spacings of the lower half of the modes. The modes have Bose–Einstein statistics, and the structure is frozen at every temperature. Anharmonicity, the long free paths of sound waves, any electrons' heat and a film's interfaces are left out.", "known_error": "It usually reads low, and it failed its check on films. For about 55 bulk oxide glasses at room temperature, it gave a median 0.8 of the measured value, and 0.65 to 1.1 for eight in ten. About a quarter of those were measured as diffusivities, which we multiplied by our own heat capacities. For 19 oxide and nitride films the median was 0.8 too, but that range was 0.5 to 1.6, and it predicted the changes between one laboratory's films no better than assuming none. In–Zn and In–Ga–Zn oxides read 0.45 to 0.75, and no oxide of Hf or Zr could be checked. Other temperatures are nearly unchecked, and the cold values can be much lower still, as Si₃N₄'s was at 100 K.", "at_300_k_w_per_m_k": 1.07, "along_x_y_and_z_at_300_k_w_per_m_k": [1.11, 0.916, 1.19], "by_temperature_w_per_m_k": {"100 K": 0.427, "150 K": 0.658, "200 K": 0.838, "250 K": 0.972, "300 K": 1.07, "400 K": 1.2, "500 K": 1.27, "600 K": 1.32}}, "dielectric_response": {"method": "Perturbation theory in r²SCAN+rVV10 by our DFT code, on a shifted 2×2×2 mesh, with the ions' part from the harmonic modes at Γ. One soft mode can dominate that part in a cell.", "known_error": "These weren't themselves checked against measurements. In 356 oxide cells both constants were a median 2% above those of a method in VASP, whose static constant erred by about 25% against measured oxides. That one was 1.6 to 1.8 times too high for five of nine films with much La or Zr, and only 0.4 to 0.6 of the four highest measured constants, those of Nb₂O₅, SrTa₂O₆, LaLuO₃ and a bismuth borate.", "electronic_dielectric_constant": 3.33, "static_dielectric_constant": 10.3, "mean_born_charges_e": {"Al": 2.93, "O": -1.96, "Te": 3.84, "Ti": 4.03}}, "run_times": ["r²SCAN+rVV10 relaxation, perturbation theory with a field and Allen–Feldman sums in our DFT code (103 atoms): 438 s on 16 vCPUs (AMD EPYC)."]}